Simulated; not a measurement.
{"formula": "Hf2ZrNiPd3As4", "space_group": "Pm", "property": "Bader charges", "method": {"name": "r²SCAN, with Bader's analysis of the density", "program": "our DFT code", "known_error": "In our tests on over 100 crystals, our DFT code's and VASP's mean charges of an element differed by 0.01 e in the median, and by about 0.3 e at most, in perchlorates, where our DFT code's match a calculation with all the electrons."}, "notes": ["Sites are numbered by element in the order of the structure's list, and are given only where an element's atoms differ by 0.05 e or more.", "A Bader charge is not an oxidation state: in a salt it's usually smaller, and in an alloy it also counts how the atoms share the space.", "Our own script averages the atoms' charges, and gives any maximum of the density on a bond between two like atoms of a non-metal or metalloid to those atoms.", "Electrons between the atoms, as in an electride, count as an atom's unless the density has a maximum there.", "The values leave out spin–orbit coupling."], "values": {"mean_charges_e": {"Hf": 1.74, "Zr": 1.64, "Ni": -0.17, "Pd": -0.48, "As": -0.88}, "charges_of_unlike_sites_e": {"Hf1": 1.69, "Hf2": 1.79, "Pd1": -0.43, "Pd2": -0.49, "Pd3": -0.51, "As1": -0.7, "As2": -0.78, "As3": -1.16, "As4": -0.89}, "mean_basin_volumes_Å3": {"Hf": 13.7, "Zr": 14.1, "Ni": 13.1, "Pd": 18.4, "As": 21.0}}, "structure": {"cell": {"a": 6.584, "b": 3.877, "c": 7.587, "beta": 90.27}, "sites": [["Hf", "1a", 0, 0, 0], ["Hf", "1b", 0.0766, 0.5, 0.6212], ["Zr", "1a", 0.5051, 0, 0.1304], ["Ni", "1b", 0.1685, 0.5, 0.2538], ["Pd", "1a", 0.3863, 0, 0.744], ["Pd", "1a", 0.915, 0, 0.3718], ["Pd", "1b", 0.6891, 0.5, 0.8682], ["As", "1a", 0.3024, 0, 0.4245], ["As", "1a", 0.7903, 0, 0.6818], ["As", "1b", 0.2827, 0.5, 0.9506], ["As", "1b", 0.7873, 0.5, 0.1934]], "relaxed_in": "r²SCAN", "starting_structure": "a calculated one from the Open Quantum Materials Database"}, "ground_state": {"method": "r²SCAN", "program": "our DFT code", "energy_above_hull_meV_per_atom": 16, "magnetic_order": "none"}, "run_times": {"this_property": ["Our DFT code, r²SCAN single point with Bader charges (11 atoms, 448 k-points): 36 s on 16 vCPUs (AMD EPYC)."]}}